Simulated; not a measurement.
{"material": "A free film of monoclinic (P2₁/c) HfO2 with (-111) faces, 5 layers of cations thick, at its crystal's own lattice, with 1 × (HF taken up) on each face of the cell", "series": ["A free film of monoclinic (P2₁/c) HfO2 with (-111) faces, 5 layers of cations thick, at its crystal's own lattice, with both faces ended alike. What changes is the ending.", "A free film of a compound in the phase monoclinic (P2₁/c) with (-111) faces, 5 layers of cations thick, at its crystal's own lattice, with 1 × (HF taken up) on each face of the cell. What changes is the compound.", "A free film of monoclinic (P2₁/c) HfO2 with (-111) faces, 5 layers of cations thick, at its crystal's own lattice, with n × (HF taken up) on each face of the cell. What changes is the number n.", "A free film of HfO2 with faces that come from the fluorite cube's {111}, 5 layers of cations thick, at its crystal's own lattice, with 1 × (HF taken up) on each face of the cell. What changes is the phase and its face."], "method": "Plane-wave PAW DFT in VASP 6.6.1, with static nuclei and a 600 eV cutoff, on a neutral periodic film of Hf20O40F2H2 with 14 Å of vacuum and a dipole correction. It was cut from the crystal's r²SCAN+rVV10 structure (indexed on a cell of 5.087, 5.183 and 5.249 Å at 90.0°, 99.3° and 90.0°), with a face of 6.693 × 7.262 Å at 63.7°. Energies are on a 1×2 k-mesh that is shifted off Γ. Levels are on a 2×2 one with Γ, which can miss a band's edge, and so are HSE06's energies, as differences from r²SCAN+rVV10's. One-shot HSE06 is HSE06's energy and levels on r²SCAN+rVV10's orbitals, without self-consistency. There is no vibrational energy, substrate or electrode. The learned potential PET-MAD, with an electrostatic term of ours, relaxed 423 arrangements of a face on 1 cut of the crystal, with the inside held, and then 47 whole films. It also relaxed 1 start made from the forms that like films take at another thickness or strain, in a smaller cell or in a like compound. With steps from PET-MAD, r²SCAN+rVV10 relaxed 4 structures, and this is the lowest that keeps the phase. The others ended +0.04, +0.08 and +0.09 eV from it. No larger cell was searched, and no other phase unless this film or a like one fell into it. Every atom was free, with no symmetry. The other functionals' values are single points on that structure and on its crystal's. By our own marks, a film keeps its phase if at most a twentieth of its middle layers' bonds break, as few are new, and as vectors they lie within 0.42 Å of the crystal's on average. A bond that moves by over 1.2 Å counts as broken.", "known_errors": ["We have no measured energy for this sort of ending.", "The crystals' ionisation energies in HSE06, one-shot or self-consistent, against 9 from photoemission on oxides and GaN: 7% off on average (our mark is 10%), and 3 are too large in size; the changes between them are 71% off (mark 50%), and 24 of 27 go the right way. This missed our marks.", "A search with twice the effort, from another seed, found a lower form, by over 0.02 J/m², in 3 of 34 films with an ending or moved ions that keep their phase. The largest gain was 0.09 J/m², or 8% of their mean surface energy.", "The records give the forms so found, but a film with no such start may have missed as much.", "With hydrogen on the faces, the levels depend on which of several nearly tied arrangements is lowest. In 33 of our first 94 watered films with several forms, those within 0.1 eV of each other differed by over 0.5 eV in the vacuum's step, and by up to 1.9 eV, or 30% of an ionisation energy.", "In PBEsol, Quantum ESPRESSO's energies for each area differ from VASP's by 1.1% on average, in 82 of our bare films.", "On average over the 348 of our bare HfO2 films that had both, one-shot HSE06 differs from self-consistent HSE06 by 0.3% in the energy for each area, +0.05 eV (+0.6%) in the ionisation energy and +0.13 eV (+2.5%) in the gap.", "Another code, our DFT code, with its own PAW files, puts the polar, antipolar and tetragonal crystals' r²SCAN+rVV10 energies over the monoclinic's within 2.1 meV per cation of VASP's, and within 3.5%."], "thickness_at_the_crystal's_density_nm": 1.57, "r²SCAN+rVV10_phase": "Of the 50 bonds that its middle has as cut, it has broken 0, and it has made 0 new. As vectors they lie 0.01 Å from the crystal's. The coordination there is 6.8. So it keeps its phase.", "energies": {"about": "The film's energy over that of its crystal and the gases, for the area of its two faces, so it's their mean. The cell takes up 2 HF, as free molecules at 0 K.", "surface_energy_J_per_m2": {"r²SCAN+rVV10": 0.682, "r²SCAN": 0.496, "PBEsol": 0.475, "LDA": 0.57, "one-shot HSE06": 0.454, "spread_as_percent_of_the_main_value": 33}, "the_compound's_usual_phase": "monoclinic (P2₁/c)", "the_film's_energy_over_that_phase's_crystal_and_the_gases_meV_per_cation": {"r²SCAN+rVV10": 185.3, "r²SCAN": 134.8, "PBEsol": 129.2, "LDA": 154.9, "one-shot HSE06": 123.3}, "coverage": "2.30 × (HF taken up) per nm²", "energy_of_the_change_from_the_bare_film_eV": {"for": "each (HF taken up)", "r²SCAN+rVV10": -2.238, "r²SCAN": -2.085, "PBEsol": -1.912, "LDA": -2.248, "one-shot HSE06": -1.84, "methods_agree_on_the_sign": "yes"}}, "r²SCAN+rVV10_stress": {"about": "The film's stress beyond its crystal's, as the mean of its two faces. It's positive where a face would shrink, and x is along the cell's first axis.", "surface_stress_N_per_m": {"xx": 3.0, "yy": 3.34, "xy": -0.86}}, "levels_eV": {"the_top's_vacuum_over_the_bottom's": {"r²SCAN+rVV10": 0.0, "r²SCAN": 0.0, "PBEsol": 0.0, "LDA": 0.0}, "about_the_edges": "Against the vacuum beside each face. The film's own edges are its last filled and first empty levels, wherever in the film they lie. The crystal's edges are those of the bulk, placed by the mean potential at the middle layers' cations, so they leave out surface states and confinement.", "the_film's_own_edges": {"r²SCAN+rVV10": {"top": {"ionisation_energy": 6.94, "electron_affinity": 2.23}, "bottom": {"ionisation_energy": 6.94, "electron_affinity": 2.23}, "gap": 4.71}, "one-shot HSE06": {"top": {"ionisation_energy": 7.68, "electron_affinity": 1.76}, "bottom": {"ionisation_energy": 7.68, "electron_affinity": 1.76}, "gap": 5.91}}, "the_crystal's_edges": {"r²SCAN+rVV10": {"top": {"ionisation_energy": 6.88, "electron_affinity": 2.33}, "bottom": {"ionisation_energy": 6.88, "electron_affinity": 2.33}, "gap": 4.56}, "one-shot HSE06": {"top": {"ionisation_energy": 7.62, "electron_affinity": 1.87}, "bottom": {"ionisation_energy": 7.62, "electron_affinity": 1.87}, "gap": 5.75}}, "change_in_the_crystal's_ionisation_energy_from_the_bare_film_as_the_faces'_mean": {"r²SCAN+rVV10": -0.4, "one-shot HSE06": -0.4, "methods_agree_on_the_sign": "yes"}}, "r²SCAN+rVV10_structure": {"about": "Coordinations are Hoppe's effective ones, with their weighted bond lengths. An anion's charge is Bader's, with its hydrogens'. A face's anions are those down to 1.2 Å under its outer layer of cations.", "space_group_within_0.05_A": "P-1", "its_cut_leaves_two_like_faces": true, "the_crystal": {"coordination": 6.8, "bond_A": 2.125, "bader_charge_e": 2.65, "anions": ["4 O on 3 cations at 2.08 Å, -1.30 e", "4 O on 4 cations at 2.19 Å, -1.35 e"]}, "layers_of_cations_from_the_top": {"coordination": [6.2, 6.8, 6.8, 6.8, 6.2], "bond_A": [2.119, 2.127, 2.125, 2.127, 2.119], "bader_charge_e": [2.65, 2.66, 2.65, 2.66, 2.65]}, "spacings_between_them_A": [3.118, 3.135, 3.135, 3.118], "their_changes_from_the_crystal's_percent": [-0.6, 0.0, 0.0, -0.6], "each_face's_anions_and_any_foreign_ones_inside": {"top": ["1 F on 1 cation at 2.02 Å, -0.77 e", "4 O on 3 cations at 2.12 Å, -1.31 e", "2 O on 4 cations at 2.17 Å, -1.34 e", "1 OH on 2 cations at 2.16 Å, -0.67 e"], "bottom": ["1 F on 1 cation at 2.02 Å, -0.77 e", "4 O on 3 cations at 2.12 Å, -1.31 e", "2 O on 4 cations at 2.17 Å, -1.34 e", "1 OH on 2 cations at 2.16 Å, -0.67 e"]}, "cell_A": [[6.693, 0.0, 0.0], [3.221, 6.509, 0.0], [0.0, 0.0, 30.6]], "fractional_positions": {"H": "0.8754 0.1223 0.7708; 0.8514 0.7553 0.2292", "F": "0.3444 0.9368 0.7571; 0.3825 0.9410 0.2429", "O": "0.7920 0.2166 0.7481; 0.1600 0.3519 0.7289; 0.7183 0.8762 0.7228; 0.3931 0.5339 0.7188; 0.1119 0.8971 0.6936; 0.7972 0.5392 0.6834; 0.3585 0.0698 0.6742; 0.6947 0.2134 0.6648; 0.1019 0.5842 0.6424; 0.4555 0.7139 0.6312; 0.0109 0.2388 0.6241; 0.6978 0.8868 0.6109; 0.4183 0.2605 0.5932; 0.1019 0.9080 0.5813; 0.6604 0.4338 0.5740; 0.0144 0.5613 0.5620; 0.4079 0.9484 0.5404; 0.7607 0.0790 0.5285; 0.3190 0.6046 0.5210; 0.0024 0.2521 0.5086; 0.7245 0.6252 0.4914; 0.4079 0.2727 0.4790; 0.9663 0.7983 0.4715; 0.3191 0.9289 0.4596; 0.7125 0.3161 0.4380; 0.0665 0.4436 0.4260; 0.6250 0.9694 0.4187; 0.3087 0.6169 0.4068; 0.0291 0.9906 0.3891; 0.7160 0.6386 0.3759; 0.2713 0.1635 0.3688; 0.6250 0.2933 0.3576; 0.0321 0.6642 0.3352; 0.3684 0.8077 0.3258; 0.9297 0.3383 0.3166; 0.6150 0.9805 0.3064; 0.3337 0.3437 0.2812; 0.0086 0.0013 0.2772; 0.5669 0.5256 0.2711; 0.9349 0.6609 0.2519", "Hf": "0.5125 0.2034 0.7151; 0.0383 0.6548 0.7050; 0.4725 0.7661 0.7029; 0.0040 0.2080 0.6943; 0.8133 0.5741 0.6139; 0.3401 0.0222 0.6052; 0.7727 0.1253 0.6001; 0.3010 0.5728 0.5906; 0.1215 0.9401 0.5113; 0.6476 0.3866 0.5026; 0.0793 0.4908 0.4974; 0.6054 0.9373 0.4887; 0.4260 0.3046 0.4094; 0.9543 0.7522 0.3999; 0.3868 0.8552 0.3948; 0.9136 0.3033 0.3861; 0.7229 0.6696 0.3057; 0.2544 0.1115 0.2971; 0.6886 0.2227 0.2950; 0.2144 0.6741 0.2849"}}, "run_times": ["a crystal's r²SCAN+rVV10 relaxation in VASP, with steps from PET-MAD (12 atoms): 473 s on 16 vCPUs (AMD EPYC).", "a search of the faces with the learned potential PET-MAD, 5 runs (60 to 64 atoms): 224 to 370 s each on 16 vCPUs (AMD EPYC, Intel Xeon).", "a film's r²SCAN+rVV10 relaxation in VASP, with steps from PET-MAD, 5 runs (60 to 64 atoms): 689 to 847 s each on 16 vCPUs (AMD EPYC, Intel Xeon).", "relaxations with the learned potential PET-MAD, 3 runs (60 to 64 atoms): 32 to 51 s each on 8 vCPUs (AMD EPYC, Intel Xeon).", "a film's single points in VASP, in r²SCAN+rVV10, r²SCAN, PBEsol and the LDA, with Bader's charges by critic2, 2 runs (60 to 64 atoms): 738 to 1,090 s each on 16 vCPUs (AMD EPYC).", "a film's one-shot HSE06 single point in VASP, after one in r²SCAN+rVV10, 2 runs (60 to 64 atoms): 966 to 1,325 s each on 16 vCPUs (AMD EPYC).", "a crystal's single points in VASP, in r²SCAN+rVV10, r²SCAN, PBEsol and the LDA, with Bader's charges by critic2 (12 atoms): 213 s on 8 vCPUs (AMD EPYC).", "a crystal's one-shot HSE06 single point in VASP, after one in r²SCAN+rVV10, 2 runs (12 atoms): 135 to 283 s each on 8 vCPUs (AMD EPYC).", "a crystal's single points in VASP, in r²SCAN+rVV10, r²SCAN, PBEsol and the LDA, with Bader's charges by critic2 (12 atoms): 176 s on 16 vCPUs (AMD EPYC).", "a molecule's r²SCAN+rVV10 relaxation in VASP, and its single points in the other functionals (2 atoms): 496 s on 16 vCPUs (AMD EPYC)."]}